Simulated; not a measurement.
{"formula": "Ba2InBiO", "space_group": "P2_1/m", "property": "spin–orbit splittings at the band edges", "method": {"name": "r²SCAN with spin–orbit coupling", "program": "dft", "known_error": "In our tests on 11 semiconductors with no atom heavier than tellurium, r²SCAN's split-off energies were typically 5% under the measured ones (in Carrier and Wei, arXiv:cond-mat/0403409), while its gaps are usually too narrow, and its spin splittings have had only one test against measurement (Sakano et al., arXiv:1205.3005)."}, "notes": ["The bands, and so the gap, were made self-consistent with spin–orbit coupling, with no atom moved.", "The crystal has an inversion, which with time reversal keeps every level twofold, so no band's spins are split.", "Coordinates of k are in the reciprocal axes of the conventional cell.", "The remaining notes are on the crystal's structure and ground state.", "Without spin–orbit coupling, the gap in r²SCAN+rVV10 of a compound of Pb, Bi or Po can be far wider than the real one, as it is in PbTe and Bi₂Te₃."], "structure": {"cell": {"a": 7.121, "b": 4.628, "c": 10.304, "beta": 104.8}, "sites": [["Ba", "2e", 0.1783, 0.25, 0.3962], ["Ba", "2e", 0.7046, 0.25, 0.9092], ["In", "2e", 0.6467, 0.25, 0.3309], ["Bi", "2e", 0.1771, 0.25, 0.7964], ["O", "2e", 0.3469, 0.25, 0.2157]], "relaxed_in": "r²SCAN+rVV10", "starting_structure": "a calculated one from the Alexandria database"}, "values": {"r²SCAN_gap_without_the_coupling_eV": 0.32, "r²SCAN_gap_with_the_coupling_eV": 0.27, "valence_top_at": "near k = (0.42, 0, 0.23)", "conduction_bottom_at": "zone-boundary point k = (0.5, 0, −0.5)", "valence_spin_splitting_meV": 0, "valence_spin_splitting_coefficient_α_eV_Å": 0, "conduction_spin_splitting_meV": 0, "conduction_spin_splitting_coefficient_α_eV_Å": 0}, "ground_state": {"method": "r²SCAN+rVV10", "program": "dft", "energy_above_hull_meV_per_atom": 51, "magnetic_order": "none"}, "notes_on_the_results": {"notes": ["Without the coupling, neither edge is a threefold level that lies clear of the other bands, so no split-off energy is given."]}, "run_times": {"this_property": ["r²SCAN single point, 2 runs (10 atoms): 7 s (36 k-points) and 16 s (120 k-points) on 4 vCPUs (Intel Xeon).", "r²SCAN single point with band energies (10 atoms, 72 k-points, bands at 130 k-points): 18 s on 16 vCPUs (AMD EPYC).", "r²SCAN single point with band energies, 2 runs (10 atoms, 72 k-points, bands at 15 k-points): 11 to 12 s each on 4 vCPUs (AMD EPYC).", "r²SCAN+SOC single point with band energies (10 atoms, 50 k-points, with a search for the band edges over many further k-points): 22 s on 16 vCPUs (AMD EPYC).", "Together these used 14 vCPU-minutes."]}}